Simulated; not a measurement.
{"formula": "Ba2CrNbO6", "space_group": "P6_3/mmc", "property": "surface energy and band edges", "of": {"face": "(0 0 0 1)", "terminations": ["half a plane of O, with Nb at 1.07 Å beneath it as cut", "half a plane of O, with Ba at 0.37 Å beneath it as cut"]}, "method": {"name": "r²SCAN+U (U = 1 eV on Cr) on a slab", "program": "dft"}, "notes": ["The cut leaves half of one plane on each side, and a face that ends in a whole plane can have very different values.", "The cut breaks 31.4 Ba–O (2.84 to 3.13 Å), 5.2 Cr–O (2.05 Å) and 5.2 Nb–O (1.95 Å) bonds per nm², for the two new faces together.", "The slab's two sides differ, so its energy and stress are their means, and any pair of numbers is in the order of the terminations.", "With a U, the d or f electrons at a face may have several states, and no other was sought.", "The slab is bare and stoichiometric. A learned potential (PET-OMat) chose its cut.", "The remaining notes are on the crystal's structure and ground state.", "In our tests on oxides, the gap in r²SCAN with a U missed measured ones by 0.5 eV on average, and was about as often too wide as too narrow.", "r²SCAN+U can choose the wrong magnetic order, or give one to a crystal that really has none."], "caution": "Some of these results are doubtful; see the notes after them.", "values": {"mean_surface_energy_J_per_m2": null, "ionisation_energy_eV": null, "electron_affinity_eV": null}, "structure": {"cell": {"a": 5.749, "c": 18.842}, "sites": [["Ba", "2a", 0, 0, 0], ["Ba", "2c", "1/3", "2/3", 0.25], ["Ba", "4f", "1/3", "2/3", 0.6409], ["Cr", "4e", 0, 0, 0.183], ["Nb", "4f", "1/3", "2/3", 0.0644], ["O", "6g", 0.5, 0, 0], ["O", "6h", 0.8496, 0.6992, 0.25], ["O", "12k", 0.1696, 0.3392, 0.1212]], "relaxed_in": "r²SCAN+U (U = 1 eV on Cr)", "starting_structure": "a calculated one from the Materials Project", "slab": {"atoms": 160, "thickness_A": 37.7, "surface_cell": {"a": 5.75, "b": 9.96, "gamma": 90.0}}}, "ground_state": {"method": "r²SCAN+U", "program": "dft", "energy_above_hull_meV_per_atom": 0, "magnetic_order": "antiferromagnetic"}, "notes_on_the_results": {"notes": ["As cut, the slab has an electric field inside, from a polar cut or from charge that passes between its sides, and it wasn't relaxed. Another termination of this face needn't have one. Such a field tilts a slab's levels, and makes its energy depend on its thickness. So its figures are unreliable, and none is given as a value."], "on_the_method": {"known_error": "None applies, since it gives no value."}}, "run_times": {"this_property": ["The learned potential PET-OMat, first guess at the structure, which DFT may not use (80 atoms): 21 s on 4 vCPUs (AMD EPYC).", "The learned potential PET-OMat, screening and relaxations of candidate slabs, 9 runs: from 8 s (at most 96 atoms) to 7.4 min (at most 200 atoms, 4 faces) on 16 vCPUs, summing to 22 min.", "r²SCAN+U relaxation in a fixed cell, 6 runs (spin-polarised, cell with vacuum): from 4.6 min (160 atoms, 2 k-points, 8 steps) to 11 min (240 atoms, 2 k-points, 9 steps) on 16 vCPUs (AMD EPYC), summing to 44 min.", "r²SCAN+U relaxation in a fixed cell, 2 runs (240 atoms, spin-polarised, cell with vacuum): 3.9 min (3 k-points, 5 steps) and 13 min (8 k-points, 9 steps) on 32 vCPUs (AMD EPYC).", "r²SCAN+U single point, 21 runs (spin-polarised): from 27 s (80 atoms, 12 k-points) to 16 min (160 atoms, 12 k-points, cell with vacuum) on 16 vCPUs (AMD EPYC), summing to 2.0 h.", "r²SCAN+U single point, 5 runs (spin-polarised, cell with vacuum): from 8.2 min (240 atoms, 10 k-points) to 57 min (160 atoms, 60 k-points) on 32 vCPUs, summing to 2.6 h.", "r²SCAN+U single point with band energies, 3 runs (spin-polarised): from 21 s (80 atoms, 6 k-points, bands at 1 k-point) to 25 min (240 atoms, 8 k-points, bands at 13 k-points, cell with vacuum) on 16 vCPUs (AMD EPYC), summing to 26 min.", "r²SCAN+U single point with band energies, 3 runs (240 atoms, spin-polarised, cell with vacuum): from 13 min (6 k-points, bands at 9 k-points) to 18 min (10 k-points, bands at 13 k-points) on 32 vCPUs (AMD EPYC), summing to 48 min.", "HSE06 single point with band energies (80 atoms, 6 k-points, bands at 3 k-points, spin-polarised): 1.8 min on 32 vCPUs (AMD EPYC).", "HSE06 single point, 3 runs (160 atoms, 3 k-points, spin-polarised, cell with vacuum): 9.6 to 15 min each on 32 vCPUs (Intel Xeon), summing to 35 min.", "HSE06 single point (160 atoms, 2 k-points, spin-polarised, cell with vacuum): 19 min on 16 vCPUs (AMD EPYC).", "Together these used 200 vCPU-hours.", "These runs were for 7 cuts of its faces together."]}}